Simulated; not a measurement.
{"compound": "Pd(acac)2", "formula": "C10H14O4Pd", "g_per_mol": 304.6, "ligands_with_charges_guessed_from_their_bond_lengths": {"acac": "CC(=O)C=C(C)[O-], bound by 2 O"}, "crystal": "The start is a measured structure (at 100 K, Hamid et al., 2005, doi:10.1107/S1600536805030692; COD 2207229). As it's used here, it's in P2_1/c and is made of molecules, with 2 C10H14O4Pd in a primitive cell.", "method": "Plane-wave PAW DFT in VASP 6.6.1, at 520 eV, without spin–orbit coupling. rev-vdW-DF2 relaxed the crystal, with its cell and in its starting symmetry unless a mode at Γ proved clearly unstable, and the free molecule. r²SCAN-D4, r²SCAN+rVV10 and, in all but the dearest crystals, PBE0-D4 are single points on those structures. The compound is taken to stay this crystal and to evaporate whole: melting, other crystal forms, the loss of a ligand and decomposition weren't calculated, so a value doesn't show that it can be sublimed. Each molecule is in a cube that keeps it over 9 Å from its images, with a dipole correction. The crystal's k-mesh is 3×2×2 for its energies, in a primitive cell of 5.4×9.7×10.1 Å. PBE0's exact exchange is cut off at 7 Å in both phases. No larger or smaller molecule was tried in the vapour. Every method shares rev-vdW-DF2's harmonic vibrations. The crystal has no thermal expansion or disorder, which overstates the entropy of sublimation and the pressure. The gas is ideal, with one conformer and any mirror image. Above its melting point the real pressure is the liquid's, which is lower. The vibrations come from finite differences, of 0.007 Å in the gas and 0.015 Å in the crystal, in a cell of 232 atoms at one k-point, with Phonopy and no dipole–dipole correction. Imaginary modes count as real, and none as under 8 cm⁻¹. By our own approximation, each group that can turn has a weak further spring, so that its entropy tends to a free rotor's and doesn't grow without limit.", "known_errors": ["In a check against measurements, rev-vdW-DF2 met our marks for enthalpies and temperatures, but missed our mark for changes between like compounds. They're mostly halides, carbonyls, cyclopentadienyls and β-diketonates, with no amide or alkoxide. Some vibrations, single points and gases' shapes were redone after its first scores.", "On 69 measured crystals the enthalpy's mean error was 13% in rev-vdW-DF2, 13% in r²SCAN-D4, 19% in r²SCAN+rVV10 and 11% in PBE0-D4, with biases of +8%, +3%, +17% and +3%. Part of that is the measurements', as two of one compound differ by 13% on average, in the 39 that have several. In rev-vdW-DF2 the change between 92 like pairs was off by 14 kJ/mol (81% of its mean size), with the right sign in 40 of the 53 changes of 10 kJ/mol or more.", "On 29, the kelvins at which a measured pressure is reached were off by 8%, 12%, 8% and 12%, in that order of methods, and the pressures by a mean 1.0, 1.6, 1.0 and 1.7 powers of ten. For the 16 metal-organics, hypothetical packings included, log10 of the calculated pressure over the measured one averaged +1.2, +1.9, +0.1 and +2.4, and 9 M(acac)3's entropies of sublimation were 12 to 20% too high, which r²SCAN+rVV10's high enthalpies offset.", "Hypothetical packings were off by 24% in 25 enthalpies and 15% in 6 temperatures, in rev-vdW-DF2. The worst temperature, ZrBr4's, was off by -44%.", "A second DFT program, our DFT code, repeated 44 early crystals' static energies on the same structures. It differed by a mean 1.5% in r²SCAN+rVV10, but was always lower in rev-vdW-DF2: by 4 to 7% for compounds with carbon, and by up to 18% for halides.", "In small crystals, 680 eV (six tested) or finer grids (five) moved the static energies by 0.6% at most. Another 3 Å on the least vacuum and the mesh's least repeat (eleven) moved them by up to 0.3%, or 2% in SbI3. A larger cell for the vibrations moved six crystals' entropies by up to 1.6%, and their lowest optical modes by up to 7%, but in 39 whose first cell had forces of over 0.04 eV/Å it moved the entropy by up to 6%, and in 17 of those a low mode by 10 to 58%. ", "For a random 30 early molecules of over 35 atoms, a longer search of the gas's shapes, from another seed, gained at most 0.6 kJ/mol (0.3% of the static energy). "], "spin": {"net_unpaired_electrons": "0", "about": "No other spin of the crystal's own molecule was calculated."}, "sublimation": [{"change": "Pd(acac)2, crystal → Pd(acac)2, gas", "static_energy_kJ_per_mol": {"rev-vdW-DF2": 126.8, "r²SCAN-D4": 125.6, "r²SCAN+rVV10": 140.0, "PBE0-D4": 119.9, "range": "20.1 kJ/mol, 16% of their mean size"}, "enthalpy_at_298_K_kJ_per_mol": {"rev-vdW-DF2": 121.4, "r²SCAN-D4": 120.2, "r²SCAN+rVV10": 134.6, "PBE0-D4": 114.6, "range": "20.0 kJ/mol, 16% of their mean size"}, "entropy_at_298_K_and_1_bar_J_per_mol_K": 233, "zero_point_change_kJ_per_mol": -4.4}], "vapour_pressure_over_the_crystal": {"°C": [25, 100, 150, 200], "log10_Pa": {"r²SCAN-D4": [-3.9, 0.3, 2.3, 3.8], "r²SCAN+rVV10": [-6.4, -1.7, 0.5, 2.2], "PBE0-D4": [-2.9, 1.1, 3.0, 4.4]}, "K_at_which_it_is_133_Pa_(1_Torr)": {"rev-vdW-DF2": 423, "r²SCAN-D4": 419, "r²SCAN+rVV10": 471, "PBE0-D4": 399, "range": "72 K, 17% of their mean size"}}, "parts_of_the_first_static_energy_kJ_per_mol": {"parting_the_rigid_molecules_in_rev-vdW-DF2": 135.1, "their_relaxing_in_the_gas_in_rev-vdW-DF2": -8.3, "the_D4_term_of_r²SCAN-D4": 69.7, "the_D4_term_of_PBE0-D4": 126.6}, "in_rev-vdW-DF2": {"mean_bonds_Å": {"measured": {"Pd–O": 1.983}, "relaxed_crystal": {"Pd–O": 1.999}, "gas": {"Pd–O": 1.99}}, "crystal": {"density_g_per_cm3": 1.912, "short_contacts_between_molecules_Å": {"C···C": 3.28, "C···H": 2.75, "O···H": 2.59, "Pd···C": 3.38}, "lowest_optical_modes_at_Γ_cm-1": "45 50 52 59 63 67 88 90 93 94 105 112", "space_group": "P2_1/c", "hall_symbol": "-P 2ybc", "cell_Å_and_degrees": [9.738, 5.432, 12.927, 90.0, 129.32, 90.0], "fractional_sites": "Pd 0.0000 0.5000 0.5000; O 0.8241 0.2985 0.4948; O 0.2129 0.3101 0.6484; C 0.0426 0.0156 0.6641; C 0.8696 0.1039 0.5675; C 0.2000 0.1150 0.6989; C 0.7180 0.9637 0.5431; C 0.3718 0.9822 0.8014; H 0.0553 0.8470 0.7156; H 0.7122 0.0009 0.6243; H 0.7374 0.7644 0.5417; H 0.5919 0.0197 0.4475; H 0.4871 0.0920 0.8325; H 0.3723 0.8084 0.7572; H 0.3831 0.9342 0.8893"}, "gas": {"Pd(acac)2": {"search": "The learned potential OrbMol-v2 relaxed 16 shaken starts, with any groups turned, and no other isomer tried. DFT relaxed the shape that it has in the crystal's start, and the potential's lowest. They ended within 0.3 kJ/mol.", "ligand_atoms_at_bonding_distance": "Pd has 4 O", "dipole_D": 0.0, "symmetry_within_0.3_Å": {"symmetry_number": 4}, "lowest_modes_cm-1": "39 40 55 55 57 64 92 125 133 163 168 189", "structure_Å": "Pd 0.000 0.000 0.000; O -1.025 1.282 -1.126; O -0.505 -1.603 -1.065; O 1.025 -1.282 1.126; O 0.505 1.603 1.065; C -1.846 -0.388 -2.644; C 1.846 0.388 2.644; C -1.708 0.921 -2.153; C -1.264 -1.545 -2.102; C 1.708 -0.921 2.153; C 1.264 1.545 2.102; C -2.403 2.060 -2.855; C -1.512 -2.883 -2.752; C 2.403 -2.060 2.855; C 1.512 2.883 2.752; H -2.466 -0.518 -3.531; H 2.466 0.518 3.531; H -3.077 2.567 -2.148; H -2.976 1.722 -3.726; H -1.655 2.802 -3.175; H -1.973 -3.564 -2.020; H -0.550 -3.329 -3.047; H -2.161 -2.801 -3.631; H 3.077 -2.567 2.148; H 2.976 -1.722 3.726; H 1.655 -2.802 3.175; H 1.973 3.564 2.020; H 0.550 3.329 3.047; H 2.161 2.801 3.631"}}}, "run_times": ["r²SCAN single point on a molecule, to choose its spin, in VASP (29 atoms): 46 s on 16 vCPUs (AMD EPYC).", "rev-vdW-DF2 relaxation of a crystal and its cell in VASP (58 atoms): 407 s on 16 vCPUs (AMD EPYC).", "rev-vdW-DF2 force constants of a crystal by finite differences in VASP, 3 runs (232 atoms): 2,807 to 3,776 s each on 32 vCPUs (AMD EPYC, Intel Xeon).", "phonons and free energies from the force constants, in Phonopy (58 atoms): 3 s on 4 vCPUs (AMD EPYC).", "single points on a crystal, up to r²SCAN+rVV10, in VASP (58 atoms): 163 s on 16 vCPUs (AMD EPYC).", "single points on a crystal, up to PBE0, in VASP (58 atoms): 903 s on 16 vCPUs (AMD EPYC).", "rev-vdW-DF2 single point on a molecule in its crystal's shape, in VASP (29 atoms): 177 s on 16 vCPUs (Intel Xeon).", "a search of a molecule's shapes, with the learned potential OrbMol-v2 (29 atoms): 43 s on 8 vCPUs (AMD EPYC).", "rev-vdW-DF2 relaxation of a molecule in VASP, 2 runs (29 atoms): 727 to 1,164 s each on 16 vCPUs (AMD EPYC, Intel Xeon).", "rev-vdW-DF2 force constants of a molecule by finite differences in VASP (29 atoms): 1,805 s on 16 vCPUs (AMD EPYC).", "single points on a molecule, up to r²SCAN+rVV10, in VASP (29 atoms): 335 s on 16 vCPUs (AMD EPYC).", "single points on a molecule, up to PBE0, in VASP (29 atoms): 264 s on 16 vCPUs (AMD EPYC)."]}